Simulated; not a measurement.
{"formula": "ZrTi4Ni", "space_group": "P4/mmm", "property": "optical response and colour of a metal", "method": {"name": "r²SCAN", "program": "dft", "known_error": "In our tests on 21 metals, its reflectance near 633 nm missed the measured one by 4 percentage points in the median, but by 19 to 28 in copper, TiN and AuAl₂, and in an earlier test by 38 in VN."}, "notes": ["The spectrum is that of independent particles, without local fields or spin–orbit coupling. The free electrons' damping isn't calculated, but taken as 0.1 eV. The transitions between bands are smeared by 0.1 eV, and their lifetimes, which would smooth peaks and dips, are left out.", "A reflectance is a flat surface's at normal incidence, and the colour is that of its mirror reflection in daylight. They and ε are means over polarisations. The film is free-standing and has that mean ε, and the sunlight is AM1.5G. The sphere is far smaller than the wavelength, and a value for a range is a mean over photon energy. The dip is the lowest clear local minimum from 390 to 750 nm, and its place is only rough.", "The lowest plasmon is taken as the first energy at which ε₁ rises through zero with an ε₂ under 2, or under 5 if that zero is sharp. The strongest peak of energy loss can lie far higher. Over 8 eV ε₁ often grazes zero, so the plasmon can be many eV wide, and another zero could have counted. Its energy hasn't been tested against measurement."], "structure": {"cell": {"a": 2.975, "c": 11.443}, "sites": [["Zr", "1a", 0, 0, 0], ["Ti", "2g", 0, 0, 0.3658], ["Ti", "2h", 0.5, 0.5, 0.2032], ["Ni", "1d", 0.5, 0.5, 0.5]], "relaxed_in": "r²SCAN", "starting_structure": "a calculated one from the Alexandria database"}, "values": {"unscreened_plasma_energy_of_free_electrons_eV": 3.6, "least_unscreened_plasma_energy_over_polarisations_eV": 3.14, "polarisation_of_plasmon_and_onset": "across c", "lowest_plasmon_eV": 16.7, "interband_onset_eV": null, "reflectance_percent": {"450 nm": 46, "550 nm": 56, "633 nm": 64, "650 nm": 65}, "permittivity_at_633_nm": {"ε1": -9.5, "ε2": 21}, "dip_in_reflectance": {"wavelength_nm": 450, "reflectance_percent": 46}, "interband_ε2": {"0.5 eV": 87, "0.75 eV": 60, "1 eV": 51, "1.25 eV": 44, "1.5 eV": 33, "2 eV": 20, "3 eV": 16, "5 eV": 7.6}, "plasmonic_quality_−ε1/ε2_at_633_nm": 0.45, "colour_CIELAB": {"L*": 80, "a*": 3, "b*": 9, "C*": 10}, "sunlight_absorbed_by_an_opaque_piece_percent": 37, "daylight_through_a_10_nm_film_percent": 26, "width_of_hyperbolic_range_eV": 0.0, "absorption_of_a_small_sphere_in_water_um2_per_um3": {"400 to 700 nm": 15, "700 to 1350 nm": 3.8}, "mean_interband_ε2_from_800_to_2500_nm": 52}, "ground_state": {"method": "r²SCAN", "program": "dft", "energy_above_hull_meV_per_atom": 63, "magnetic_order": "none"}, "notes_on_the_results": {"notes": ["The free electrons' plasma energy is 3.60 eV (3.8 across c and 3.1 along c). The plasmon is given for light polarised across c, where the crystal conducts best. That polarisation's ε₁ first rises through zero at 2.68 eV, but with an ε₂ of 13 that is too damped to count as a plasmon. The lowest zero that is sharp, or has little loss, is the plasmon at 16.70 eV.", "Up to 8 eV, the mean ε₂ of the transitions between bands has a local peak of 17 at 3.4 eV. For light polarised across c, the ε₂ of the transitions between bands is already over 1 at 0.3 eV, the lowest energy that is looked at, so no onset is given. A clear window, in which it stays under 1 just above the plasmon, is looked for only where the plasmon lies under 5 eV.", "At 633 nm, depending on the polarisation, it reflects 66% across c and 61% along c, a contrast of 5 points.", "The absorption of a small sphere of it in water has no strong, clear peak between 0.5 and 5 eV, but rises to 60 μm² per μm³ by 5 eV. The sphere's plasmon needs ε₁ near −3.5 and a small ε₂.", "From 3.16 eV to 3.34 eV, ε₁ is negative for one polarisation and positive for another, and that is the widest of several such stretches. But to count as hyperbolic it has to be larger in size than ε₂ in both, and no such range is 0.05 eV wide. Within that stretch it comes nearest at 3.20 eV, where ε is 0.88 + 16i across c and −1.5 + 19i along c."]}, "run_times": {"this_property": ["r²SCAN single point with independent-particle optics (6 atoms, 600 k-points, 300-point k-mesh for the optics, 103 bands, k·p interpolation between the k-points): 48 s on 4 vCPUs (AMD EPYC)."]}}